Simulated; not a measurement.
{"formula": "BiSb3Te6", "space_group": "R-3m", "property": "effective masses", "method": {"name": "HSE06 with spin–orbit coupling and without phonons, as the bare bands' conductivity masses, averaged over each edge's carriers at 300 K", "program": "dft"}, "notes": ["Coordinates of k are in the reciprocal axes of the conventional cell.", "The remaining notes are on the crystal's structure and ground state.", "The ground state's band edges weren't searched for again with spin–orbit coupling, so its gap with that may be too wide. The ground state's two gaps alone don't show whether spin–orbit coupling has inverted the bands.", "Without spin–orbit coupling, the gap in r²SCAN+rVV10 of a compound of Pb, Bi or Po can be far wider than the real one, as it is in PbTe and Bi₂Te₃.", "With spin–orbit coupling a gap in r²SCAN+rVV10 is usually too narrow, unless the bands are inverted, so it needn't be nearer the real one than the gap without."], "caution": "Some of these results are doubtful; see the notes after them.", "values": {"electron_mass_mₑ": 0.14, "electron_mass_in_the_lightest_direction_mₑ": 0.095, "electron_mass_in_the_heaviest_direction_mₑ": 0.97, "electron_density_of_states_mass_mₑ": 0.25, "effective_density_of_conduction_states_at_300_K_per_cm3": 3.1e+18, "hole_mass_mₑ": 0.16, "hole_mass_in_the_lightest_direction_mₑ": 0.12, "hole_mass_in_the_heaviest_direction_mₑ": 0.34, "hole_density_of_states_mass_mₑ": 0.54, "effective_density_of_valence_states_at_300_K_per_cm3": 9.8e+18}, "structure": {"cell": {"a": 8.628, "c": 31.106}, "sites": [["Bi", "6c", 0, 0, 0.3984], ["Sb", "18h", 0.1659, 0.8341, 0.9363], ["Te", "3a", 0, 0, 0], ["Te", "6c", 0, 0, 0.2162], ["Te", "9e", 0.5, 0, 0], ["Te", "18h", 0.1621, 0.8379, 0.1192]], "relaxed_in": "r²SCAN+rVV10", "starting_structure": "an ordered model of a disordered alloy, made by putting other elements into a structure from the Materials Project or the Crystallography Open Database and relaxing it with the learned potential PET-OMat"}, "ground_state": {"method": "r²SCAN+rVV10", "program": "dft", "energy_above_hull_meV_per_atom": 0, "magnetic_order": "none"}, "notes_on_the_results": {"notes": ["Electrons at 300 K, from the DFT code's levels in HSE06, with spin–orbit coupling. The sums are on a k-mesh of 34,848 points, which is filled where there are carriers. HSE06's levels were found at 294 distinct points, and give a gap of 0.14 eV. The electrons lie in two valleys near k = (0, 0, 0.48).", "Over all their valleys, the conductivity mass is 0.095 mₑ in the ab plane and 0.97 along c, with a harmonic mean of 0.14. The density-of-states mass is 0.25 mₑ, and so the complexity factor is 2.5, which is that mass over the conductivity mass's harmonic mean in all three directions, both unrounded, to the power 3/2. Among the calculated states within 0.1 eV of the edge, the next band lies at least 0.38 eV higher at the same wavevector.", "By our limits, HSE06 was made self-consistent on a thinned k-mesh here. In our tests such a mesh left light masses up to 18% off where the direct gap was under 0.8 eV.", "The least direct gap is only 0.15 eV. Light masses often go nearly as that gap, and then share HSE06's error in it. Their mean at 300 K can be well above the mass at the edge itself.", "Holes at 300 K, from the DFT code's levels in HSE06, with spin–orbit coupling. The sums are on a k-mesh of 20,808 points, which is filled where there are carriers. HSE06's levels were found at 331 distinct points, and give a gap of 0.14 eV. The holes lie in one valley that takes in k = (0, 0, 0.25) and the points equivalent to it. Another maximum is 0.32 eV further from the gap, in six valleys near k = (0.24, 0.24, 0).", "Over all their valleys, the conductivity mass is 0.12 mₑ in the ab plane and 0.34 along c, with a harmonic mean of 0.16. The density-of-states mass is 0.54 mₑ, and so the complexity factor is 6.3, which is that mass over the conductivity mass's harmonic mean in all three directions, both unrounded, to the power 3/2. Among the calculated states within 0.1 eV of the edge, the next band lies at least 0.07 eV lower at the same wavevector."], "on_the_method": {"known_error": "We have no test on so narrow a gap, and in our tests on 15 crystals without moments and with gaps over 1 eV, HSE06's electron masses were typically 10% from the measured ones, while holes' are less sure."}}, "run_times": {"this_property": ["HSE06 single point with band energies (20 atoms, 25 k-points, bands at 6 k-points): 67 s on 32 vCPUs (Intel Xeon).", "r²SCAN single point with band energies, 2 runs (20 atoms, 16 k-points, bands at 27 k-points): 18 s each on 16 vCPUs (AMD EPYC).", "r²SCAN+SOC single point with band energies, 98 runs (20 atoms, 16 k-points): from 40 s (bands at 1 k-point) to 6.1 min (bands at 19 k-points) on 32 vCPUs, summing to 4.8 h.", "HSE06+SOC single point with band energies, 85 runs (20 atoms, 2×2×2 k-mesh): from 5.7 min (bands at 2 k-points) to 36 min (bands at 8 k-points) on 8 vCPUs, summing to 23 h.", "Together these used 342 vCPU-hours."]}}